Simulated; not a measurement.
{"formula": "PbF2", "space_group": "Fm-3m", "property": "sound speeds, the Debye temperature, and rough estimates of the thermal conductivity", "method": {"name": "Christoffel's equation for sound, starting from the crystal as relaxed in r²SCAN", "program": "dft", "run_in": "r²SCAN", "by_quantity": ["Debye temperature, longitudinal speed of sound, transverse speed of sound: r²SCAN, from the elastic constants"], "in_general": "The elastic constants, from strained cells in the ground state's own method, give the speeds and the Debye temperature. Cahill's model gives the conductivity of a glass, and Slack's formula a rough one for the crystal, with no scattering calculated and the anharmonicity guessed from Poisson's ratio. In our test on 51 measured crystals, with r²SCAN's elastic constants, Slack's was typically off by a factor of 2.6, either way. The ground state's own program gives the stresses. Our own scripts fit the elastic constants to them, and apply the published formulas."}, "values": {"longitudinal_sound_speed_of_a_polycrystal_in_km/s": 3.75, "shear_sound_speed_of_a_polycrystal_in_km/s": 1.77, "Debye_mean_of_the_sound_speeds_in_km/s": 1.99, "highest_sound_speed_in_any_direction_in_km/s": 3.8, "lowest_sound_speed_in_any_direction_in_km/s": 1.72, "acoustic_impedance_of_a_polycrystal_in_MRayl": 29.4, "Debye_temperature_from_the_elastic_constants_in_K": 230, "least_lattice_thermal_conductivity_at_300_K_by_Cahill's_model_in_W/(m_K)": 0.58, "lattice_thermal_conductivity_at_300_K_by_Slack's_formula_in_W/(m_K)": 2.6}, "structure": {"cell": {"a": 5.921}, "sites": [["Pb", "4a", 0, 0, 0], ["F", "8c", 0.25, 0.25, 0.25]], "relaxed_in": "r²SCAN", "starting_structure": "a measured one from the Crystallography Open Database"}, "notes_on_the_results": {"notes": ["Sound, from the elastic constants by the DFT code's r²SCAN: in a polycrystal 3.75 km/s lengthwise and 1.77 in shear, from a bulk modulus of 77.3 GPa, a shear modulus of 24.7 GPa and a density of 7.84 g/cm³. Its acoustic impedance is 29.4 MRayl.", "The three waves' speeds in km/s are 3.80, 1.72 and 1.72 along a. Over all directions they range from 1.72 to 3.80.", "Debye temperature: 230 K, from a mean speed of 1.99 km/s, which is over the single crystal's directions and weights the slowest waves most.", "Cahill's model gives 0.58 W/(m K) at 300 K for the conductivity that its lattice would have as a glass, which is roughly the least that it could have.", "Slack's formula gives 2.6 W/(m K) at 300 K, for 3 atoms in the primitive cell and a Grüneisen parameter of 2.18, which is only guessed from Poisson's ratio, 0.36. No scattering of phonons was calculated."]}, "run_times": {"this_calculation": ["r²SCAN relaxation in a fixed cell for the elastic constants, 2 runs (3 atoms, 7×7×7 k-mesh, 3 steps): 4 to 8 s each on 4 vCPUs (Intel Xeon)."]}}